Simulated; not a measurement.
{"formula": "BaAg", "space_group": "Pnma", "property": "orbital make-up of the electronic states", "method": {"name": "r²SCAN, with Löwdin's projections of the states", "program": "our DFT code", "known_error": "In our tests on 61 crystals, our DFT code and VASP agreed within 0.05 eV on a centre and 1 point on a share nine times in ten, but another choice of orbitals often changes a share by 10 to 60% of itself, and typically moves a centre by 0.1 eV, or by 0.3 for an early metal's d and 0.7 for a metal's p."}, "notes": ["Our DFT code projects the states on free atoms' orbitals, made orthogonal by Löwdin's method, and our own script averages over energy, so counts and shares are approximate.", "A shell's centre is the mean energy of the middle 80% of its filled states, over all its element's atoms, and its marks are the means around their 10% and 90% points. Its count includes its share of the bonds, so a formally empty shell has one too.", "Energies are from the Fermi level, and states are counted down to −12 eV, or −17 for Ba 5p. A shell may have gaps between its marks, so its centre is a mean and needn't be a level. Weight in a distant band can pull a mark far out, and the centre too.", "Densities of states are of both spins, and are converged to about 5%, except beside narrow peaks and in dips. Those at the Fermi level are averaged over about 0.1 eV, so beside a steep edge they take in its tail.", "The rest of the states lies in shells that aren't named, such as most elements' outer s, or in no orbital, as between the atoms. Most metals' empty p shells aren't projected on, so their neighbours' counts and shares take in part of that weight.", "The empty d shell of Ba is projected on for the shares, and not for the counts.", "The d shell of Ba is wide enough to take in part of the neighbours' states, so its weight at the Fermi level can be too high.", "These states are calculated without spin–orbit coupling, which would split Ba 5p."], "structure": {"cell": {"a": 8.749, "b": 4.976, "c": 6.642}, "sites": [["Ba", "4c", 0.1814, 0.25, 0.1308], ["Ag", "4c", 0.033, 0.25, 0.6129]], "relaxed_in": "r²SCAN", "starting_structure": "a measured one from the Crystallography Open Database"}, "values": {"filled_shells": {"Ba 5p": {"electrons_per_atom": 6.0, "centre_eV": -14.48, "lower_mark_eV": -14.7, "upper_mark_eV": -14.3}, "Ag 4d": {"electrons_per_atom": 9.9, "centre_eV": -4.94, "lower_mark_eV": -5.4, "upper_mark_eV": -4.5}}, "states_at_the_fermi_level_per_eV_per_atom": 0.66, "mean_states_per_eV_per_atom_in_ranges_from_the_fermi_level": {"−1.5 to 0 eV": 0.34, "−0.3 to 0 eV": 0.59, "0 to 0.3 eV": 0.74, "0 to 1.5 eV": 1.24}, "shares_at_the_fermi_level_percent": {"Ba 5d": 66, "Ag 4d": 2, "the rest": 32}, "states_at_the_fermi_level_per_eV_per_atom_of_its_element": {"Ba 5d": 0.87, "Ag 4d": 0.025}}, "ground_state": {"method": "r²SCAN", "program": "our DFT code", "energy_above_hull_meV_per_atom": 0, "magnetic_order": "none"}, "notes_on_the_results": {"notes": ["Within 1.5 eV of the Fermi level the density of states, per eV and atom and averaged over about 0.1 eV, is highest (2.10) at +1.10 eV. It stays above half of that from +0.68 to +1.48 eV. Within 1.5 eV of the Fermi level it is lowest (0.008) at −1.25 eV."]}, "run_times": {"this_property": ["Our DFT code, r²SCAN single point with density of states, 2 runs (8 atoms, 168 k-points, 1,040-point k-mesh for the density of states): 15 to 19 s each on 16 vCPUs (AMD EPYC).", "Of these, the runs added for the analysis of the shells used 5.1 vCPU-minutes.", "Of these, the runs added for the analysis of the Fermi level used 4.0 vCPU-minutes."]}}